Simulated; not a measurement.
{"molecule": "RhCl(OH)", "what": "How chloro(hydroxo)rhodium ionises, takes up an electron and breaks into ions, in the gas", "formula": "HClORh", "ligands": {"OH": "hydroxo"}, "about": "Each species is calculated as one molecule in vacuum, in its lowest form found. Molecules are chosen to fill series, and some have never been made.", "series": ["The ions of MCl(OH), in the gas", "The ions of Rh(OH)X, in the gas", "The ions of RhClX, in the gas", "The ions of RhClₙ(OH), in the gas", "The ions of RhCl₂₋ₙ(OH)ₙ, in the gas", "Ions by the loss of Cl from MCl(OH), in the gas", "Ions by the loss of X from Rh(OH)X, in the gas", "Ions by the loss of Cl from RhClX, in the gas", "Ions by the loss of OH from MCl(OH), in the gas", "Ions by the loss of OH from Rh(OH)X, in the gas", "Ions by the loss of X from RhClX, in the gas", "Ions by the loss of OH from RhClₙ(OH), in the gas"], "method": {"program": "PySCF 2.15.1, with density fitting. Our own code converges most of its orbitals, by direct minimisation, moves the atoms, and does some of its sums in a faster order.", "structures": "Relaxed in ωB97X-D3(BJ) and def2-TZVP (def2-SVP on C and H past 12 atoms), with core potentials beyond Kr, and with diffuse s and p functions for an anion. Differences of its forces gave the harmonic vibrations. Hirshfeld's charges and spins rest on spherical, spin-restricted Hartree–Fock atoms in their ground configurations, with fractional fillings.", "search": "A neutral's shapes, conformers and spins were searched with the learned potential OrbMol-v2, and then with DFT. Each ion was relaxed in its likely spins, first in def2-SVP, from the neutral's structure, from forms that the potential proposed and, with up to 8 atoms, from stretched and bent ones. It's the lowest form that any start reached, even if its bonds changed. Other isomers weren't searched for, and may lie lower.", "energies": "Differences of single points on those structures, with all electrons and scalar relativity (X2C), in x2c-TZVPPall with diffuse s, p and d functions (on H, x2c-TZVPall with a diffuse s). Each electronic state is the lowest found in ωB97X-D3(BJ), and the other methods start from it. Open shells are unrestricted, and so is a singlet where that was found to lower it. The main method is ωB97M-V, whose VV10 term is added after convergence, and B2GP-PLYP is a double hybrid. Each species has the spin that is lowest in ωB97M-V, unless all three other functionals put another lower. PBE0, and r²SCAN more so, tend to spread a hole or an extra electron too widely, which makes such ions too stable. An anion counts only if it holds its electron, in ωB97M-V and at its own structure, since the energy of one that doesn't depends on the basis.", "CCSD(T)": "On BHandHLYP's determinant of the same state, in x2c-QZVPPall with diffuse s to f functions (on H, x2c-TZVPPall with diffuse s and p). The empty orbitals are cut to the natural ones with fillings over about 10⁻⁴, and MP2 adds the rest. The valence is correlated, with the outer core of groups 1 to 12 and the filled d shell of groups 13 and 14. It isn't extrapolated to a complete basis.", "shared_terms": "Every method's value includes the same spin–orbit shift, from two-component X2C with Boettger's screening, in a split-valence basis, with 30% exact and 70% non-collinear Slater exchange, whose spin part is scaled where a transition metal's spin would otherwise change. In tests that scaling itself lowered a state by up to 0.14 eV (2% of an ionisation energy), and which states had it isn't recorded. The shift can also miss much of a degenerate level's lowering, which matters most in small radicals of heavy metals. Adiabatic values and thresholds are for 0 K, with the same unscaled zero-point energies. Vertical ones have none. An affinity is positive where the anion lies below the neutral.", "neutrals_whose_search_was_refined_in_PBE0-D3(BJ)_in_dft": ["RhCl", "OH"]}, "checks_against_measurements": ["On 24 measured vertical ionisation energies of transition metals' compounds (d⁰ and d¹⁰ halides and oxides, metallocenes and two carbonyls), ωB97M-V is off by a mean of 0.22 eV (2.3%), which passes the limit of 5% that was set beforehand, as do its trends. It had no case like this one, so this counts as unchecked.", "On 23 measured adiabatic ionisation energies of transition metals' compounds (small oxides, carbonyls, Cp compounds and three monofluorides), ωB97M-V is off by a mean of 0.22 eV (2.9%), which passes the limit of 5% that was set beforehand, as do its trends. It had no case like this one, so this counts as unchecked.", "On 36 measured adiabatic electron affinities of transition metals' compounds (mostly oxides and carbonyls, with only two halides), ωB97M-V is off by a mean of 0.20 eV (9.8%), which passes the limit of 12% that was set beforehand, as do its trends. It had no case like this one, so this counts as unchecked.", "On 14 measured vertical detachment energies (two thirds of them of metal halides' closed-shell anions), ωB97M-V is off by a mean of 0.13 eV (2.7%), but that is too few to judge. It gave no value for 1 more. Its mean signed error is -2.0%, and its largest is 0.22 eV. Its differences between related molecules are 17% off, and 5 of the 5 that are clearly not zero have the right sign. The other methods' mean errors are PBE0-D3(BJ) 11.1% on 14, r²SCAN-D4 15.0% on 14, B2GP-PLYP-D3(BJ) 5.4% on 14, CCSD(T) 1.2% on 14.", "On 16 measured thresholds of dissociative ionisation (of halomethanes, three hydrides and three carbonyls), ωB97M-V is off by a mean of 0.25 eV (2.1%), which passes the limit of 3% that was set beforehand, as do its trends. It had no case like this one, so this counts as unchecked.", "Vertical affinities and the other thresholds have no check of their own."], "check_of_the_search": "120 of these molecules, of up to 25 atoms, were drawn at random and calculated again from other starts, with twice the search. Of 63 main-group ones, 59 kept their ionisation energies and adiabatic affinity within 0.05 eV (about 0.5% of an ionisation energy), and in 1 a value changed by over 0.2 eV or only one search found the ion. Of 57 with a transition metal, 54 kept their ionisation energies and adiabatic affinity within 0.05 eV (about 0.5% of an ionisation energy), and in none a value changed by over 0.2 eV or only one search found the ion.", "check_in_a_second_code": "Psi4 1.11 repeated ωB97M-V's single points for 56 small molecules drawn at random, from its own first guess and with no search for the electronic state. Of 99 adiabatic ionisation energies and affinities, 88 agree within 0.02 eV (about 0.2% of an ionisation energy, or 1% of an affinity), and 9 differ by over 0.1 eV. In 8 of those Psi4's total energies are the higher, as they would be if it stopped in a higher state. The median difference is 0.3 meV. ", "doubts": ["Some of these results are doubtful; see the notes after them."], "ionisation": {"vertical_ionisation_energy": {"eV": {"ωB97M-V": 10.04, "PBE0-D3(BJ)": 9.69, "r²SCAN-D4": 9.35, "B2GP-PLYP-D3(BJ)": 9.93, "CCSD(T)": 9.88}, "agreement": "They agree on its sign, and span 0.69 eV (7% of ωB97M-V's).", "of_which_eV": {"spin–orbit": -0.05}}, "adiabatic_ionisation_energy": {"eV": {"ωB97M-V": 9.8, "PBE0-D3(BJ)": 9.64, "r²SCAN-D4": 9.37, "B2GP-PLYP-D3(BJ)": 9.58, "CCSD(T)": 9.66}, "agreement": "They agree on its sign, and span 0.43 eV (4% of ωB97M-V's).", "of_which_eV": {"zero-point": 0.05, "spin–orbit": -0.04}}, "the_ion's_relaxation_from_the_neutral's_structure_in_ωB97M-V_eV": -0.3, "the_orbital_that_is_emptied_in_ωB97M-V": {"percent_on": {"Rh 4d": 100}, "rms_radius_Å": 0.9, "without_that_electron_it_is_a": "quintet"}}, "attachment": {"vertical_electron_affinity": {"eV": {"ωB97M-V": 2.45, "PBE0-D3(BJ)": 2.35, "r²SCAN-D4": 2.41, "B2GP-PLYP-D3(BJ)": 2.54, "CCSD(T)": 2.6}, "agreement": "They agree on its sign, and span 0.25 eV (10% of ωB97M-V's).", "of_which_eV": {"spin–orbit": 0.01}}, "adiabatic_electron_affinity": {"eV": {"ωB97M-V": 2.62, "PBE0-D3(BJ)": 2.48, "r²SCAN-D4": 2.54, "B2GP-PLYP-D3(BJ)": 2.68, "CCSD(T)": 2.71}, "agreement": "They agree on its sign, and span 0.23 eV (9% of ωB97M-V's).", "of_which_eV": {"zero-point": 0.01, "spin–orbit": 0.03}}, "anion's_vertical_detachment_energy": {"eV": {"ωB97M-V": 2.8, "PBE0-D3(BJ)": 2.67, "r²SCAN-D4": 2.67, "B2GP-PLYP-D3(BJ)": 2.92, "CCSD(T)": 2.91}, "agreement": "They agree on its sign, and span 0.25 eV (9% of ωB97M-V's).", "of_which_eV": {"spin–orbit": 0.01}}, "the_ion's_relaxation_from_the_neutral's_structure_in_ωB97M-V_eV": -0.15, "the_extra_electron's_orbital_in_the_relaxed_anion_in_ωB97M-V": {"percent_on": {"Rh 4d": 67, "Rh 5s": 24, "Cl 3p": 5}, "rms_radius_Å": 1.4, "without_that_electron_it_is_a": "quartet"}}, "breaking": {"a_threshold_is": "The least energy that an electron has to bring, for two parts at rest in their lowest forms. An ion can appear later than that, since no barrier or rate of breaking is calculated, and attachment happens only at the molecule's resonances, which aren't calculated either. A negative threshold means that the step gives out energy. To break a bond into neutrals or an ion pair, an electron usually has to excite the molecule first, which can take several eV more than the energy given. Only the breaks that are listed were calculated, and another, such as one within a ligand or the loss of H2 or HX, may need less.", "breaks": [{"parts": [{"species": "Rh(OH)", "name": "hydroxorhodium", "spins": {"Rh(OH)": "triplet", "Rh(OH)⁺": "quartet", "Rh(OH)⁻": "doublet"}, "in_ωB97M-V_eV": {"adiabatic ionisation energy": 8.42, "adiabatic electron affinity": 0.93}}, {"species": "Cl", "name": "chlorine atom", "spins": {"Cl": "doublet", "Cl⁺": "triplet", "Cl⁻": "singlet"}, "in_ωB97M-V_eV": {"adiabatic ionisation energy": 12.99, "adiabatic electron affinity": 3.59}}], "thresholds": [{"bond dissociation energy at 0 K": "RhCl(OH) → Rh(OH) + Cl", "eV": {"ωB97M-V": 3.43, "PBE0-D3(BJ)": 3.58, "r²SCAN-D4": 3.72, "B2GP-PLYP-D3(BJ)": 3.46, "CCSD(T)": 3.53}, "agreement": "They agree on its sign, and span 0.29 eV (8% of ωB97M-V's).", "of_which_eV": {"zero-point": -0.03, "spin–orbit": -0.06}}, {"dissociative ionisation": "e⁻ + RhCl(OH) → Rh(OH)⁺ + Cl + 2 e⁻", "eV": {"ωB97M-V": 11.85, "PBE0-D3(BJ)": 11.86, "r²SCAN-D4": 11.95, "B2GP-PLYP-D3(BJ)": 11.85, "CCSD(T)": 11.9}, "agreement": "They agree on its sign, and span 0.10 eV (1% of ωB97M-V's).", "of_which_eV": {"zero-point": -0.03, "spin–orbit": -0.09}, "dissociation_energy_of_RhCl(OH)⁺_into_these_in_ωB97M-V_eV": 2.05}, {"dissociative ionisation": "e⁻ + RhCl(OH) → Rh(OH) + Cl⁺ + 2 e⁻", "eV": {"ωB97M-V": 16.41, "PBE0-D3(BJ)": 16.55, "r²SCAN-D4": 16.75, "B2GP-PLYP-D3(BJ)": 16.35, "CCSD(T)": 16.43}, "agreement": "They agree on its sign, and span 0.40 eV (2% of ωB97M-V's).", "of_which_eV": {"zero-point": -0.03, "spin–orbit": -0.04}, "dissociation_energy_of_RhCl(OH)⁺_into_these_in_ωB97M-V_eV": 6.62}, {"dissociative attachment": "e⁻ + RhCl(OH) → Rh(OH)⁻ + Cl", "eV": {"ωB97M-V": 2.5, "PBE0-D3(BJ)": 2.58, "r²SCAN-D4": 2.6, "B2GP-PLYP-D3(BJ)": 2.5, "CCSD(T)": 2.41}, "agreement": "They agree on its sign, and span 0.19 eV (8% of ωB97M-V's).", "of_which_eV": {"zero-point": -0.04, "spin–orbit": -0.15}, "dissociation_energy_of_RhCl(OH)⁻_into_these_in_ωB97M-V_eV": 5.12}, {"dissociative attachment": "e⁻ + RhCl(OH) → Rh(OH) + Cl⁻", "eV": {"ωB97M-V": -0.16, "PBE0-D3(BJ)": 0.06, "r²SCAN-D4": 0.15, "B2GP-PLYP-D3(BJ)": -0.05, "CCSD(T)": 0.0}, "agreement": "They disagree on its sign, and span 0.31 eV (194% of ωB97M-V's).", "of_which_eV": {"zero-point": -0.03, "spin–orbit": -0.02}, "dissociation_energy_of_RhCl(OH)⁻_into_these_in_ωB97M-V_eV": 2.47}, {"ion pair": "e⁻ + RhCl(OH) → Rh(OH)⁺ + Cl⁻ + e⁻", "eV": {"ωB97M-V": 8.26, "PBE0-D3(BJ)": 8.34, "r²SCAN-D4": 8.38, "B2GP-PLYP-D3(BJ)": 8.34, "CCSD(T)": 8.37}, "agreement": "They agree on its sign, and span 0.12 eV (1% of ωB97M-V's).", "of_which_eV": {"zero-point": -0.03, "spin–orbit": -0.05}}]}, {"parts": [{"species": "RhCl", "name": "rhodium monochloride", "spins": {"RhCl": "triplet", "RhCl⁺": "quartet", "RhCl⁻": "doublet"}, "in_ωB97M-V_eV": {"adiabatic ionisation energy": 9.02, "adiabatic electron affinity": 1.52}}, {"species": "OH", "name": "hydroxyl radical", "spins": {"OH": "doublet", "OH⁺": "triplet", "OH⁻": "singlet"}, "in_ωB97M-V_eV": {"adiabatic ionisation energy": 12.98, "adiabatic electron affinity": 1.7}}], "thresholds": [{"bond dissociation energy at 0 K": "RhCl(OH) → RhCl + OH", "eV": {"ωB97M-V": 2.91, "PBE0-D3(BJ)": 2.98, "r²SCAN-D4": 3.2, "B2GP-PLYP-D3(BJ)": 2.94, "CCSD(T)": 3.08}, "agreement": "They agree on its sign, and span 0.29 eV (10% of ωB97M-V's).", "of_which_eV": {"zero-point": -0.1, "spin–orbit": -0.04}}, {"dissociative ionisation": "e⁻ + RhCl(OH) → RhCl⁺ + OH + 2 e⁻", "eV": {"ωB97M-V": 11.93, "PBE0-D3(BJ)": 11.89, "r²SCAN-D4": 11.98, "B2GP-PLYP-D3(BJ)": 11.99, "CCSD(T)": 12.03}, "agreement": "They agree on its sign, and span 0.14 eV (1% of ωB97M-V's).", "of_which_eV": {"zero-point": -0.09, "spin–orbit": -0.08}, "dissociation_energy_of_RhCl(OH)⁺_into_these_in_ωB97M-V_eV": 2.14}, {"dissociative ionisation": "e⁻ + RhCl(OH) → RhCl + OH⁺ + 2 e⁻", "eV": {"ωB97M-V": 15.89, "PBE0-D3(BJ)": 15.94, "r²SCAN-D4": 16.2, "B2GP-PLYP-D3(BJ)": 15.87, "CCSD(T)": 16.0}, "agreement": "They agree on its sign, and span 0.33 eV (2% of ωB97M-V's).", "of_which_eV": {"zero-point": -0.14, "spin–orbit": -0.04}, "dissociation_energy_of_RhCl(OH)⁺_into_these_in_ωB97M-V_eV": 6.09}, {"dissociative attachment": "e⁻ + RhCl(OH) → RhCl⁻ + OH", "eV": {"ωB97M-V": 1.4, "PBE0-D3(BJ)": 1.48, "r²SCAN-D4": 1.56, "B2GP-PLYP-D3(BJ)": 1.53, "CCSD(T)": 1.5}, "agreement": "They agree on its sign, and span 0.16 eV (11% of ωB97M-V's).", "of_which_eV": {"zero-point": -0.11, "spin–orbit": -0.12}, "dissociation_energy_of_RhCl(OH)⁻_into_these_in_ωB97M-V_eV": 4.02}, {"dissociative attachment": "e⁻ + RhCl(OH) → RhCl + OH⁻", "eV": {"ωB97M-V": 1.21, "PBE0-D3(BJ)": 1.4, "r²SCAN-D4": 1.59, "B2GP-PLYP-D3(BJ)": 1.21, "CCSD(T)": 1.3}, "agreement": "They agree on its sign, and span 0.38 eV (31% of ωB97M-V's).", "of_which_eV": {"zero-point": -0.1, "spin–orbit": -0.04}, "dissociation_energy_of_RhCl(OH)⁻_into_these_in_ωB97M-V_eV": 3.83}, {"ion pair": "e⁻ + RhCl(OH) → RhCl⁺ + OH⁻ + e⁻", "eV": {"ωB97M-V": 10.23, "PBE0-D3(BJ)": 10.31, "r²SCAN-D4": 10.37, "B2GP-PLYP-D3(BJ)": 10.25, "CCSD(T)": 10.25}, "agreement": "They agree on its sign, and span 0.14 eV (1% of ωB97M-V's).", "of_which_eV": {"zero-point": -0.09, "spin–orbit": -0.08}}]}], "notes": ["In ωB97M-V the lowest dissociative ionisation here is e⁻ + RhCl(OH) → Rh(OH)⁺ + Cl + 2 e⁻, at 11.85 eV. It's the lowest in the other methods too.", "In ωB97M-V the lowest dissociative attachment here is e⁻ + RhCl(OH) → Rh(OH) + Cl⁻, at -0.16 eV. It's the lowest in the other methods too."]}, "structures": [{"species": "RhCl(OH)", "spin": "quartet", "⟨S²⟩_in_ωB97M-V": 3.76, "spins_relaxed": ["doublet", "quartet"], "electronic_energies_of_other_low_spins_over_this_one_eV": {"doublet": {"ωB97M-V": 0.36, "PBE0-D3(BJ)": 0.3, "r²SCAN-D4": 0.18, "B2GP-PLYP-D3(BJ)": 0.37, "note": "This is a mixture of spins (⟨S²⟩ is 1.47 in ωB97M-V), so the pure doublet's gap may differ much."}}, "starts_relaxed": {"by the learned potential": 50, "by DFT": 11}, "in_ωB97X-D3(BJ)": {"parts": [{"part": "Rh", "count": 1, "Hirshfeld_charge_e": 0.49, "Hirshfeld_spin": 2.37}, {"part": "Cl", "count": 1, "distances_Å": {"Rh–Cl": 2.211}, "Hirshfeld_charge_e": -0.28, "Hirshfeld_spin": 0.27}, {"part": "OH", "count": 1, "distances_Å": {"Rh–O": 1.867}, "Hirshfeld_charge_e": -0.21, "Hirshfeld_spin": 0.36}], "angles_degrees": {"Cl–Rh–O": [176]}, "zero_point_energy_eV": 0.354, "harmonic_wavenumbers_cm⁻¹": "100 132 392 508 680 3904", "atoms_Å": "Rh 0.000 0.000 0.000; Cl -1.833 1.131 -0.500; O 1.465 -1.071 0.439; H 1.470 -2.004 0.667"}}, {"species": "RhCl(OH)⁺", "spin": "triplet", "⟨S²⟩_in_ωB97M-V": 2.01, "spins_relaxed": ["singlet", "triplet", "quintet"], "electronic_energies_of_other_low_spins_over_this_one_eV": {"singlet": {"ωB97M-V": 0.17, "PBE0-D3(BJ)": 0.17, "r²SCAN-D4": 0.17, "B2GP-PLYP-D3(BJ)": 0.2, "note": "This is a mixture of spins (⟨S²⟩ is 0.70 in ωB97M-V), so the pure singlet's gap may differ much."}, "quintet": {"ωB97M-V": 0.22, "PBE0-D3(BJ)": 0.05, "r²SCAN-D4": -0.01, "B2GP-PLYP-D3(BJ)": 0.27}}, "starts_relaxed": {"by the learned potential": 72, "by DFT": 16}, "in_ωB97X-D3(BJ)": {"parts": [{"part": "Rh", "count": 1, "Hirshfeld_charge_e": 0.88, "Hirshfeld_spin": 1.39}, {"part": "Cl", "count": 1, "distances_Å": {"Rh–Cl": 2.129}, "Hirshfeld_charge_e": 0.06, "Hirshfeld_spin": 0.3}, {"part": "OH", "count": 1, "distances_Å": {"Rh–O": 1.789}, "Hirshfeld_charge_e": 0.07, "Hirshfeld_spin": 0.31}], "angles_degrees": {"Cl–Rh–O": [97]}, "zero_point_energy_eV": 0.4, "harmonic_wavenumbers_cm⁻¹": "185 360 461 778 987 3679", "atoms_Å": "Rh 0.000 0.000 0.000; Cl -1.691 0.551 1.170; O 0.804 -1.000 1.246; H 0.362 -1.080 2.114"}}, {"species": "RhCl(OH)⁻", "spin": "triplet", "⟨S²⟩_in_ωB97M-V": 2.01, "spins_relaxed": ["singlet", "triplet"], "electronic_energies_of_other_low_spins_over_this_one_eV": {"singlet": {"ωB97M-V": 0.31, "PBE0-D3(BJ)": 0.32, "r²SCAN-D4": 0.4, "B2GP-PLYP-D3(BJ)": 0.4, "note": "This is a mixture of spins (⟨S²⟩ is 1.00 in ωB97M-V), so the pure singlet's gap may differ much. It's probably about twice as large."}}, "starts_relaxed": {"by the learned potential": 40, "by DFT": 11}, "in_ωB97X-D3(BJ)": {"parts": [{"part": "Rh", "count": 1, "Hirshfeld_charge_e": -0.06, "Hirshfeld_spin": 1.78}, {"part": "Cl", "count": 1, "distances_Å": {"Rh–Cl": 2.321}, "Hirshfeld_charge_e": -0.51, "Hirshfeld_spin": 0.09}, {"part": "OH", "count": 1, "distances_Å": {"Rh–O": 1.982}, "Hirshfeld_charge_e": -0.43, "Hirshfeld_spin": 0.13}], "angles_degrees": {"Cl–Rh–O": [176]}, "zero_point_energy_eV": 0.344, "harmonic_wavenumbers_cm⁻¹": "111 119 288 498 612 3916", "atoms_Å": "Rh 0.000 0.000 0.000; Cl -1.887 1.284 -0.420; O 1.545 -1.155 0.455; H 1.387 -1.776 1.167"}}], "notes_on_the_results": {"doubts": ["The doublet of Rh(OH)⁺ lies too close to its quartet to be sure of its spin.", "The methods disagree on the spin of Rh(OH)⁻: the quartet is lower in B2GP-PLYP-D3(BJ), by up to 0.02 eV. The relaxed Rh(OH)⁻ is taken as the doublet in every method.", "In ωB97M-V, Rh(OH)⁻ is a mixture of spins (⟨S²⟩ is 1.22, against 0.75 for a pure doublet), and no energy is corrected for that.", "In ωB97M-V, RhCl⁻ is a mixture of spins (⟨S²⟩ is 1.00, against 0.75 for a pure doublet), and no energy is corrected for that."]}, "run_times": ["search over shapes, conformers and spins, with the learned potential OrbMol-v2, 2 runs (3 to 4 atoms): 13 to 25 s each on 4 vCPUs (AMD EPYC).", "ωB97X-D3(BJ) relaxations of a neutral species, with its vibrations, and its single points in four functionals and with spin–orbit coupling, and its ions at that structure, its Hartree–Fock orbitals and its dipole in small fields, in PySCF, 5 runs (1 to 4 atoms): 20 to 834 s each on 4 vCPUs (AMD EPYC).", "CCSD(T) in a quadruple-zeta basis, in PySCF, 12 runs (2 to 4 atoms): 91 to 565 s each on 8 vCPUs (AMD EPYC, Intel Xeon).", "search over the ions' shapes, conformers and spins, with the learned potential OrbMol-v2, 2 runs (3 to 4 atoms): 16 to 34 s each on 4 vCPUs (AMD EPYC).", "ωB97X-D3(BJ) relaxations of a cation, with its vibrations, and its single points in four functionals and with spin–orbit coupling, in PySCF, 5 runs (1 to 4 atoms): 14 to 740 s each on 4 vCPUs (AMD EPYC).", "ωB97X-D3(BJ) relaxations of an anion, with its vibrations, and its single points in four functionals and with spin–orbit coupling, in PySCF, 5 runs (1 to 4 atoms): 13 to 689 s each on 4 vCPUs (AMD EPYC).", "CCSD(T) in a quadruple-zeta basis, in PySCF, 6 runs (1 to 2 atoms): 6 to 10 s each on 4 vCPUs (AMD EPYC)."]}